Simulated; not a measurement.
{"formula": "C4H14F5InN2", "space_group": "Ibam", "property": "Bader charges", "method": {"name": "r²SCAN+rVV10, with Bader's analysis of the density", "program": "our DFT code", "known_error": "In our tests on over 100 crystals, our DFT code's and VASP's mean charges of an element differed by 0.01 e in the median, and by about 0.3 e at most, in perchlorates, where our DFT code's match a calculation with all the electrons."}, "notes": ["Sites are numbered by element in the order of the structure's list, and are given only where an element's atoms differ by 0.05 e or more.", "A Bader charge is not an oxidation state: in a salt it's usually smaller, and in an alloy it also counts how the atoms share the space.", "Our own script averages the atoms' charges, and gives any maximum of the density on a bond between two like atoms of a non-metal or metalloid to those atoms.", "The remaining notes are on the crystal's structure and ground state.", "The gap in r²SCAN+rVV10 is typically 20 to 30% too narrow, by our tests."], "structure": {"cell": {"a": 9.047, "b": 11.258, "c": 8.484}, "sites": [["N", "8j", 0.2136, 0.2832, 0], ["H", "8j", 0.205, 0.1929, 0], ["H", "16k", 0.0065, 0.3044, 0.1047], ["H", "16k", 0.1392, 0.4999, 0.1037], ["H", "16k", 0.2302, 0.1896, 0.3991], ["In", "4a", 0, 0, 0.25], ["C", "8j", 0.0641, 0.337, 0], ["C", "8j", 0.0761, 0.4713, 0], ["F", "4c", 0, 0, 0], ["F", "16k", 0.1604, 0.1296, 0.2414]], "relaxed_in": "r²SCAN+rVV10", "starting_structure": "a measured one from the Crystallography Open Database"}, "values": {"mean_charges_e": {"N": -1.16, "H": 0.24, "In": 2.2, "C": 0.16, "F": -0.79}, "charges_of_unlike_sites_e": {"H1": 0.48, "H2": 0.05, "H3": 0.03, "H4": 0.53, "C1": 0.31, "C2": 0.01}, "mean_basin_volumes_Å3": {"N": 12.1, "H": 4.8, "In": 11.1, "C": 8.2, "F": 16.2}}, "ground_state": {"method": "r²SCAN+rVV10", "program": "our DFT code", "energy_above_hull_meV_per_atom": 51, "magnetic_order": "none"}, "run_times": {"this_property": ["Our DFT code, r²SCAN+rVV10 single point with Bader charges (52 atoms, 96 k-points): 19 s on 16 vCPUs (AMD EPYC)."]}}